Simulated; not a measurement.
{"formula": "YPuO4", "space_group": "P4/mmm", "property": "Bader charges", "method": {"name": "r²SCAN+U (U = 1 eV on Pu), with Bader's analysis of the density", "program": "our DFT code", "known_error": "In our tests on over 100 crystals, our DFT code's and VASP's mean charges of an element differed by 0.01 e in the median, and by about 0.3 e at most, in perchlorates, where our DFT code's match a calculation with all the electrons."}, "notes": ["A Bader charge is not an oxidation state: in a salt it's usually smaller, and in an alloy it also counts how the atoms share the space.", "Our own script averages the atoms' charges, and gives any maximum of the density on a bond between two like atoms of a non-metal or metalloid to those atoms.", "The values leave out spin–orbit coupling.", "The remaining notes are on the crystal's structure and ground state.", "r²SCAN+U can choose the wrong magnetic order, or give one to a crystal that really has none."], "caution": "The crystal's structure or ground state is in some doubt; see the notes after the results.", "structure": {"cell": {"a": 3.749, "c": 5.341}, "sites": [["Y", "1a", 0, 0, 0], ["Pu", "1d", 0.5, 0.5, 0.5], ["O", "4i", 0, 0.5, 0.2619]], "relaxed_in": "r²SCAN+U (U = 1 eV on Pu)", "starting_structure": "a calculated one, made by putting other elements into a structure from the Materials Project or the Crystallography Open Database and relaxing it with the learned potential PET-OMat"}, "values": {"mean_charges_e": {"Y": 2.27, "Pu": 2.64, "O": -1.23}, "mean_basin_volumes_Å3": {"Y": 11.7, "Pu": 14.1, "O": 12.3}}, "ground_state": {"method": "r²SCAN+U", "program": "our DFT code", "energy_above_hull_meV_per_atom": 41, "magnetic_order": "ferromagnetic", "kind_of_order_is_decided_in_this_method": false}, "notes_on_the_results": {"notes": ["The remaining notes are on the crystal's structure and ground state.", "The crystal lies 41 meV per atom above another structure of this formula, one from OQMD in space group R-3m.", "The ground state's moments on plutonium are the spins alone, without the orbital moments that spin–orbit coupling brings. The real moments on plutonium, and their order, may be quite different, or they may vanish.", "The magnetic order is undecided, since the lowest states are too close to rank with confidence.", "The gap depends on the order: in r²SCAN+U and on the same k-points, another state, with opposed spins and no net moment, has a gap that is 0.17 eV wider."]}, "run_times": {"this_property": ["Our DFT code, r²SCAN+U single point with Bader charges (6 atoms, 512 k-points, spin-polarised): 30 s on 4 vCPUs (Intel Xeon)."]}}